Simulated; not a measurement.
{"formula": "Ba2MnO4", "space_group": "Pna2_1", "property": "altermagnetism and spin splitting", "method": {"name": "r²SCAN+U (U = 1.7 eV on Mn)", "program": "dft", "known_error": "Its classing of a given order agreed with a second analysis for all 137 antiferromagnets in our tests, and r²SCAN overstated the largest splitting by 40% in the one metal that we set against photoemission (Yang et al., arXiv:2405.12575)."}, "notes": ["These values belong to the calculated collinear order, which may well not be the real one, and another order would have others.", "In the calculated order, spins are opposed in all of the Mn–Mn pairs at 4.71 Å and in none at 5.22 Å. The real crystal's pattern can be another.", "The remaining notes are on the crystal's structure and ground state.", "In our tests on oxides, the gap in r²SCAN with a U missed measured ones by 0.5 eV on average, and was about as often too wide as too narrow.", "r²SCAN+U can choose the wrong magnetic order, or give one to a crystal that really has none."], "caution": "Some of these results are doubtful; see the notes after them.", "structure": {"cell": {"a": 7.605, "b": 10.42, "c": 5.949}, "sites": [["Ba", "4a", 0.0043, 0.1954, 0], ["Ba", "4a", 0.1459, 0.4263, 0.4855], ["Mn", "4a", 0.2146, 0.0785, 0.4883], ["O", "4a", 0.0134, 0.9223, 0.9198], ["O", "4a", 0.177, 0.4267, 0.0065], ["O", "4a", 0.1895, 0.6497, 0.23], ["O", "4a", 0.1976, 0.6463, 0.7415]], "relaxed_in": "r²SCAN+U (U = 1.7 eV on Mn)", "starting_structure": "a guess, made by putting other elements into another crystal's structure, and relaxing or resizing it with learned potentials"}, "values": {"is_altermagnet": true, "largest_spin_moment_within_a_sphere_μB": 2.33, "wave_type": "d", "mean_splitting_in_the_top_1_eV_of_filled_states_eV": 0.022, "mean_splitting_in_the_bottom_1_eV_of_empty_states_eV": 0.008, "largest_splitting_in_those_filled_states_eV": 0.103, "is_clearly_below_other_sorts_of_order": false, "best_other_order_less_best_altermagnet_meV_per_magnetic_atom": null}, "ground_state": {"method": "r²SCAN+U", "program": "dft", "energy_above_hull_meV_per_atom": 87, "magnetic_order": "antiferromagnetic"}, "notes_on_the_results": {"notes": ["It is an altermagnet, of d-wave type. No translation or inversion takes one spin's atoms to the other's, but a twofold screw rotation does. So the two spins' bands are split, with a sign that changes across two surfaces through Γ. Of the orders that were searched, the best that isn't an altermagnet came out no higher than it. That compares the best order of each sort on the structure and k-points of the search's rougher runs, and so leaves out what each gains by relaxing. An order that alternates from cell to cell is no altermagnet. For each of the 7 distinct ways to double the cell, the one that is most like this order was also run, with no atom moved from this order's own relaxed structure. The lowest of those, which alternates across the (010) planes, lies within 0.5 meV per Mn of it, which is too close to rank.", "The splittings leave out spin–orbit coupling, and are between each band and the same band of the other spin at its k-point. A mean splitting is over a mesh of 251 k-points that is skewed to keep off the planes where symmetry allows no splitting. The largest splitting found in the top 1 eV of the filled states is 0.10 eV, between −0.21 and −0.11 eV from the valence top, at a point near k = (0.21, 0.06, 0.33). Bands are paired in order of energy, which understates a splitting where they cross. Here k is in the reciprocal axes of the conventional cell.", "The remaining notes are on the crystal's structure and ground state.", "Another structure of this formula, one from the Materials Project in space group I4/mmm, lies 61 meV per atom below the crystal."]}, "run_times": {"this_property": ["r²SCAN+U single point with band energies (28 atoms, 80 k-points, bands at 125 k-points, spin-polarised): 3.9 min on 16 vCPUs (Intel Xeon).", "r²SCAN+U single point, 8 runs (spin-polarised): from 53 s (28 atoms, 64 k-points) to 2.0 min (56 atoms, 32 k-points) on 16 vCPUs (Intel Xeon), summing to 12 min.", "Together these used 4.2 vCPU-hours."]}}